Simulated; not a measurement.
{"formula": "Ca5MnBr12", "space_group": "C2/m", "property": "refractive index and optical absorption", "method": {"name": "r²SCAN+U+rVV10 by independent particles, moved to HSE06's gap, without excitons, local fields, phonons or spin–orbit coupling", "program": "dft", "known_error": "We have no test on magnets, and in our tests on 54 other crystals with direct gaps over 1.2 eV, it missed the refractive index measured below the gap by 3% on average."}, "notes": ["In a magnet one shift for all transitions is crude, and those within an ion's own shell, which colour many such crystals, are missing. Local fields would lower the index and the absorption most for light polarised perpendicular to its layers. In our tests on four layered semiconductors, that index less the one within the layers was 0.2 to 0.6 too high, so a large birefringence may be half the real one, and a small one many times too small or of the wrong sign.", "The onsets share the error of HSE06's gap. We have no test on such salts of divalent manganese, and in our tests on ten ionic halides without moments, to which it gave 4 to 6 eV, HSE06 was 1.1 to 2.6 eV narrower than the measured band gap.", "The remaining notes are on the crystal's structure and ground state.", "In our tests on five chlorides and bromides, the gap in r²SCAN with a U was up to 1.5 eV too narrow.", "r²SCAN+U+rVV10 can choose the wrong magnetic order, or give one to a crystal that really has none."], "caution": "The crystal's structure or ground state is in some doubt; see the notes after the results.", "structure": {"cell": {"a": 7.205, "b": 12.479, "c": 12.752, "beta": 79.15}, "sites": [["Ca", "2a", 0, 0, 0], ["Ca", "4g", 0, 0.3334, 0], ["Ca", "4h", 0, 0.1667, 0.5], ["Mn", "2d", 0, 0.5, 0.5], ["Br", "4i", 0.1448, 0, 0.6213], ["Br", "4i", 0.2904, 0, 0.1269], ["Br", "8j", 0.117, 0.3426, 0.6213], ["Br", "8j", 0.2086, 0.167, 0.873]], "relaxed_in": "r²SCAN+U+rVV10 (U = 1.7 eV on Mn)", "starting_structure": "a calculated one from the Alexandria database"}, "values": {"refractive_index_at_long_wavelengths": 1.8, "electronic_permittivity": 3.23, "refractive_index_at_589_nm": 1.83, "refractive_index_at_589_nm_by_polarisation": {"perpendicular to the ab plane": 1.81, "along a": 1.84, "along b": 1.84}, "birefringence_at_long_wavelengths": 0.032, "birefringence_at_589_nm": 0.035, "abbe_number": 34, "onset_of_direct_absorption_at_1_per_μm_eV": 5.57, "onset_above_band_gap_eV": 0.44, "onset_of_direct_absorption_at_10_per_μm_eV": 6.02, "direct_absorption_at_589_nm_per_μm": 0, "efficiency_of_an_ideal_solar_cell_0.5_μm_thick_by_direct_absorption_percent": 0.0}, "ground_state": {"method": "r²SCAN+U+rVV10", "program": "dft", "energy_above_hull_meV_per_atom": 8, "magnetic_order": "ferromagnetic", "kind_of_order_is_decided_in_this_method": false}, "notes_on_the_results": {"notes": ["Every transition is moved up by 0.70 eV, which makes the least direct gap 5.26 eV, as in HSE06. The band gap in HSE06 is 5.12 eV, and without phonons nothing is absorbed between the two. The calculated cell is nearly 3 copies of a smaller one, whose bands it folds together, so the least direct gap here may be an indirect gap of that smaller cell.", "The transition across r²SCAN+U+rVV10's least direct gap, at Γ in this cell's folded zone, is forbidden or nearly so: its Kane energy 2|p|²/m is under 0.01 eV. The first transition at that point whose mean Kane energy is 1 eV or more lies 0.25 eV higher.", "Direct absorption that is under 1 per μm, but can still matter in a thick piece, begins at the least direct gap of 5.26 eV.", "Some polarisation reaches 1 per μm at 5.53 eV, and at 5.66 eV all of them do, a spread of 0.14 eV. The first polarisation lies perpendicular to the ab plane and the last along a, 89° apart.", "Up to 12 eV, the mean ε₂, smoothed by 0.1 eV, has a peak of 5.7 at 8.6 eV.", "The remaining notes are on the crystal's structure and ground state.", "The magnetic order is undecided, since the lowest states are too close to rank with confidence. The spins lie 7.2 Å or more apart and hardly couple, so they would be paramagnetic at all but the lowest temperatures.", "The gap depends on the order: in r²SCAN+U+rVV10 and on the same k-points, another state, with opposed spins and no net moment, has a gap that is 0.10 eV wider."]}, "run_times": {"this_property": ["HSE06 single point with band energies (18 atoms, 12 k-points, bands at 6 k-points, spin-polarised): 2.5 min on 16 vCPUs (Intel Xeon).", "r²SCAN+U+rVV10 single point with independent-particle optics (18 atoms, 108 k-points, 205 bands, k·p interpolation between the k-points, spin-polarised): 4.2 min on 16 vCPUs (Intel Xeon).", "r²SCAN+U+rVV10 single point with independent-particle optics (18 atoms, 108 k-points, 1 k-point for the optics, 84 empty bands, spin-polarised): 95 s on 16 vCPUs (Intel Xeon).", "Together these used 2.2 vCPU-hours."]}}